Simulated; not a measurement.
{"material": "amorphous Sn₆₆Al₂₇W₇ oxide", "family": "amorphous oxide semiconductors", "design": {"base": "Sn", "second": "Al", "second_percent": 27, "third": "W", "third_percent": 7, "fourth": null, "fourth_percent": 0}, "nominal_atomic_percent": {"Al": 9.2, "O": 65.93, "Sn": 22.49, "W": 2.39}, "method": "The learned potential PET-MAD-S 1.6 cooled 6 melts of about 101 atoms (starting temperature 3400 to 3700 K) at 75 to 82 K/ps, with its pressure corrected to DFT's, to 45% of their starting temperature, and then to 300 K in a few ps. r²SCAN+rVV10 then relaxed each glass's atoms and volume at 0 K. Springs kept the hot anions from pairing. So fast a quench leaves more disorder than a real glass has, and the composition may really crystallise or unmix. VASP then calculated the cells in r²SCAN+rVV10 at one k-point, without spin. A cell counts as relaxed if no force is over 0.15 eV/Å. A learned potential proposes how the ions follow a strain or a field, and directions in which it slides are pinned. That can leave one cell's modulus a fifth too high. The moduli are Voigt's averages, an upper bound. Neighbours are counted within 1.32 times the cation's usual distance to its three nearest anions, and their means are over the cations. The mean bond length averages each kind of bond's median. The formation energy is from the elements' crystals and molecules, whose runs had their own cutoff and k-meshes, with no correction. The electrons' responses are plain r²SCAN's. The spectrum is of independent electrons on a finer mesh, with the empty bands raised by HSE06's shift. Tauc's line is fitted where α is 30,000 to 200,000 per cm, and no gap is given where it ends well below the cells' lowest transitions. The index is at 633 nm, from ε∞ in a finite field, with that spectrum's dispersion.", "check_against_measurements": {"summary": "Against measurements on dense films and bulk glasses of oxides and oxynitrides, this method's mean error, and its root-mean-square error in a change, were: density 1% low and 5% (45 cases); Young's modulus 18% low and 21% (29 cases); index 1% high and 3% (34 cases); dielectric constant κ 3% low and 37% (76 cases); Tauc gap 13% low and 23% (31 cases, and 1 with no value). Over amorphous materials of all sorts, they were 1% high and 2% for 50 bond lengths, and 1% high and 13% for 53 coordination numbers. No formation energy or thermal conductivity was compared.", "properties": {"density": {"bar": "met", "least_change_taken_as_resolved": "12%"}, "Young's modulus": {"bar": "missed, with an error in a change of 21% (23% among films), against a bar of 11% and 64% for predicting no change", "least_change_taken_as_resolved": "26%"}, "refractive index": {"bar": "missed, with an error in a change of 4.1% among films, against a bar of 3.5% and 19% for predicting no change", "least_change_taken_as_resolved": "7%"}, "dielectric constant κ": {"bar": "missed, with an error in a change of 37% (45% among films), against a bar of 15% and 90% for predicting no change", "least_change_taken_as_resolved": "57%"}, "mean bond length": {"bar": "missed, with an error in a change of 2.7% among films, against a bar of 2% and 22% for predicting no change", "least_change_taken_as_resolved": "4%"}, "mean coordination number": {"bar": "missed, with an error in a change of 13% (15% among films), against a bar of 10% and 69% for predicting no change", "least_change_taken_as_resolved": "17%"}}}, "density_g_per_cm3": {"mean": 5.956, "standard_error": 0.092, "cells": 6}, "youngs_modulus_gpa": {"mean": 135.324, "standard_error": 6.727, "cells": 6}, "refractive_index": {"mean": 1.974, "standard_error": 0.017, "cells": 4}, "static_dielectric_constant": {"mean": 13.461, "standard_error": 0.356, "cells": 4}, "tauc_gap_ev": {"mean": 3.129, "standard_error": 0.119, "cells": 4}, "mean_coordination": {"mean": 5.612, "standard_error": 0.041, "cells": 6}, "mean_bond_length_angstrom": {"mean": 2.0, "standard_error": 0.003, "cells": 6}, "formation_energy_ev_per_atom": {"mean": -2.113, "standard_error": 0.008, "cells": 6}, "reuss_lower_bound_on_youngs_modulus_gpa": 125.94, "neighbours": {"Al": {"O": {"number": 5.018, "median_distance_angstrom": 1.845}}, "O": {"Al": {"number": 0.706, "median_distance_angstrom": 1.845}, "Sn": {"number": 2.008, "median_distance_angstrom": 2.068}, "W": {"number": 0.191, "median_distance_angstrom": 1.853}}, "Sn": {"O": {"number": 5.875, "median_distance_angstrom": 2.068}}, "W": {"O": {"number": 5.429, "median_distance_angstrom": 1.853}}}, "spectrum": {"note": "Near and below the gap it includes the defect states that so fast a quench leaves.", "photon_energy_ev": [2.1, 2.6, 3.1, 3.6, 4.1, 4.6, 5.1, 5.6, 6.1], "epsilon_2": [0.0, 0.001, 0.026, 0.205, 0.511, 0.873, 1.36, 1.811, 2.261]}, "notes_on_the_results": {"remarks": ["HSE06's highest filled and lowest empty levels at Γ, which may be a defect's, lie 2.94, 3.05, 2.65, 3.01 eV apart in the cells. It puts the six levels on each side of the gap 1.12 eV further apart, on average, than r²SCAN does.", "Tauc's line is fitted to the cells' mean r²SCAN spectrum of independent electrons, raised by that much, where α is 30,000 to 200,000 cm⁻¹. α first reaches 10,000 cm⁻¹ at 3.50 eV and 100,000 cm⁻¹ at 4.70 eV.", "The cells' own indices are 1.939, 1.985, 2.014, 1.958, and those cells' mean density is 5.871 g/cm³."]}, "run_times": ["melt and quench on the learned potential PET-MAD-S 1.6 (with VASP's single points, to correct its pressure), 6 runs (98 to 102 atoms): 4,930 to 7,059 s each on 16 vCPUs (AMD EPYC).", "r²SCAN+rVV10 relaxation in VASP, 6 runs (98 to 102 atoms): 670 to 2,008 s each on 16 vCPUs (AMD EPYC).", "r²SCAN response to a field in VASP, 4 runs (98 to 102 atoms): 2,530 to 3,827 s each on 16 vCPUs (AMD EPYC).", "r²SCAN response to a field in VASP (again, by damped steps, as the Born charges had missed their sum rule) (102 atoms): 5,525 s on 16 vCPUs (AMD EPYC).", "r²SCAN+rVV10 force constants in VASP, 4 runs (98 to 102 atoms): 774 to 1,429 s each on 16 vCPUs (AMD EPYC).", "r²SCAN+rVV10 elastic constants in VASP, 6 runs (98 to 102 atoms): 1,413 to 1,825 s each on 16 vCPUs (AMD EPYC).", "HSE06 levels in VASP, 4 runs (98 to 102 atoms): 292 to 704 s each on 16 vCPUs (AMD EPYC).", "r²SCAN optical spectrum in VASP, 4 runs (98 to 102 atoms): 1,154 to 3,105 s each on 16 vCPUs (AMD EPYC)."]}